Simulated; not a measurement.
{"formula": "Mg2InUS6", "space_group": "R3", "property": "refractive index and optical absorption", "method": {"name": "r²SCAN by independent particles, moved to HSE06's gap, without excitons, local fields, phonons or spin–orbit coupling", "program": "dft", "known_error": "We have no test on magnets, and in our tests on 54 other crystals with direct gaps over 1.2 eV, it missed the refractive index measured below the gap by 3% on average."}, "notes": ["Spin–orbit coupling, which is left out, splits a partly filled f shell, and may change the gap and this spectrum markedly.", "The onsets share the error of HSE06's gap. We have no test on such magnets, and in our tests on four magnetic dioxides of actinides HSE06 missed the measured gap by 0.3 eV on average.", "Coordinates of k are in the reciprocal axes of the conventional cell.", "The remaining notes are on the crystal's structure and ground state.", "A partly filled 5f shell has several states in r²SCAN, and a calculation can end in one that is up to 0.1 eV per atom above the lowest, with another gap and another ranking of the magnetic orders.", "The ground state's moments on uranium are the spins alone, without the orbital moments that spin–orbit coupling brings. The real moments on uranium, and their order, may be quite different, or they may vanish.", "r²SCAN puts the filled 5f levels of uranium too high and the empty ones too low, so the real gap may be much wider than r²SCAN's.", "With spin–orbit coupling a gap in r²SCAN is usually too narrow, so it needn't be nearer the real one than the gap without.", "r²SCAN can choose the wrong magnetic order, or give one to a crystal that really has none."], "caution": "Some of these results are doubtful; see the notes after them.", "structure": {"cell": {"a": 6.532, "c": 17.874}, "sites": [["Mg", "3a", 0, 0, 0], ["Mg", "3a", 0, 0, 0.495], ["In", "3a", 0, 0, 0.1952], ["U", "3a", 0, 0, 0.689], ["S", "9b", 0.0071, 0.694, 0.5945], ["S", "9b", 0.0234, 0.3575, 0.7626]], "relaxed_in": "r²SCAN", "starting_structure": "a calculated one from the Alexandria database"}, "values": {"refractive_index_at_long_wavelengths": 2.5, "electronic_permittivity": 6.23, "refractive_index_at_589_nm": 2.67, "refractive_index_at_589_nm_by_polarisation": {"across c": 2.66, "along c": 2.69}, "birefringence_at_long_wavelengths": 0.014, "birefringence_at_589_nm": 0.024, "abbe_number": null, "onset_of_direct_absorption_at_1_per_μm_eV": 3.03, "onset_above_band_gap_eV": 0.81, "onset_of_direct_absorption_at_10_per_μm_eV": 3.38, "direct_absorption_at_589_nm_per_μm": 0, "efficiency_of_an_ideal_solar_cell_0.5_μm_thick_by_direct_absorption_percent": 5.4}, "ground_state": {"method": "r²SCAN", "program": "dft", "energy_above_hull_meV_per_atom": 66, "magnetic_order": "ferromagnetic", "kind_of_order_is_decided_in_this_method": false}, "notes_on_the_results": {"notes": ["Every transition is moved up by 1.33 eV, which makes the least direct gap 2.44 eV, as in HSE06. The band gap in HSE06 is 2.22 eV, and without phonons nothing is absorbed between the two.", "The transition across r²SCAN's least direct gap, at the zone-boundary point k = (0, 0, 1.5), is forbidden or nearly so: its Kane energy 2|p|²/m is under 0.01 eV. The first transition at that point whose mean Kane energy is 1 eV or more lies 2.58 eV higher.", "Direct absorption that is under 1 per μm, but can still matter in a thick piece, begins at the least direct gap of 2.44 eV.", "Some polarisation reaches 1 per μm at 2.94 eV, and at 3.08 eV all of them do, a spread of 0.13 eV. By axis, it is first reached at 2.94 eV across c and 3.08 eV along c. In between, the strongest absorption falls back to 1.1 per μm, at 3.02 eV.", "Up to 9 eV, the mean ε₂, smoothed by 0.1 eV, has peaks of 6.7 at 3.8 eV, 6.2 at 6.4 eV and 7.3 at 8.5 eV.", "The mean index rises by 0.1756 from 656 to 486 nm, for an Abbe number of 9.5, which doesn't count, since the crystal absorbs at or near those wavelengths.", "Sunlight (AM1.5G) offers 10.3 mA/cm² above the band gap of 2.22 eV, of which a film 500 nm thick on a mirror, with no reflection at its front, absorbs 3.1 by direct transitions. With only the radiative loss of a perfect absorber with that gap, a film's efficiency would be 5.4%. That is as uncertain as the absorption near the edge.", "The shift exceeds the gap that it corrects, so the strength of the absorption near the edge is uncertain. Where that absorption is strong, the index is uncertain too, even at long wavelengths. In a magnet one shift for all transitions is crude, and those within an ion's own shell, which colour many such crystals, are missing. With uranium, spin–orbit coupling could lower the edge by anything from almost nothing to about 1.2 eV, and no value from this spectrum is corrected for that. If p, d or f levels of uranium form a band edge, spin–orbit coupling mixes them, which can brighten a weak or forbidden transition, though not one that parity forbids, and can shrink the spread between polarisations. r²SCAN misplaces the f levels of uranium, so the transitions from or to them are unreliable.", "The remaining notes are on the crystal's structure and ground state.", "The magnetic order is undecided, since the lowest states are too close to rank with confidence.", "The gap depends on the order: in r²SCAN and on the same k-points, another state, with opposed spins and no net moment, has a gap that is 0.18 eV wider."]}, "run_times": {"this_property": ["HSE06 single point with band energies, 2 runs (10 atoms, 50 k-points, bands at 3 k-points, spin-polarised): 2.5 to 3.6 min each on 16 vCPUs (Intel Xeon).", "PBEsol+U single point, 2 runs (10 atoms, 16 k-points, spin-polarised): 16 to 20 s each on 4 vCPUs (Intel Xeon).", "PBEsol+U search for the lowest filling of the orbitals (10 atoms, 16 k-points, spin-polarised, light settings): 4.7 min on 4 vCPUs (Intel Xeon).", "r²SCAN single point with independent-particle optics, 2 runs (10 atoms, 6×6×6 k-mesh, spin-polarised): 63 s (1 k-point for the optics, 27 empty bands) and 5.0 min (54 empty bands, k·p interpolation between the k-points) on 16 vCPUs (Intel Xeon).", "Together these used 3.6 vCPU-hours."]}}